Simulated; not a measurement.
{"formula": "Ba6Ag3Au", "space_group": "P2_1/m", "property": "relaxed structure and formation energy", "method": {"name": "r²SCAN", "program": "dft", "known_error": "On alloys and other crystals with few anions or none in our tests, it missed measured formation enthalpies by 0.05 eV per atom and volumes by 1.5% on average. Its competing phases and elements may have used any of our builds. Put on one zero, their energies agreed within 0.13 meV per atom in nine of ten, but about one magnetic run in fifty ended in another state."}, "notes": ["A learned potential took the relaxation's first steps, and DFT finished it. No distortion of lower symmetry was looked for, except any that an order of spins or orbitals brings, so the crystal may be unstable against one.", "The values with spin–orbit coupling rest on a further run, with no atom moved and the spins started along c. All the others leave it out.", "The hull is built from a list of measured and predicted phases of these elements, in the same method. Most of those were relaxed by a learned potential and then loosely by DFT, which in a few left the potential's cell as it was.", "In our tests the cohesive energies of 22 transition metals missed by 0.4 eV per atom on average, and a compound carries its elements' errors in proportion.", "The states at the Fermi level are averaged over about 0.1 eV.", "A label such as Ba1 counts that element's sites, in the structure's order.", "The formation energy is relative to bcc Ba, fcc Ag and fcc Au.", "Our list of phases has no other structure of this formula, so none was compared."], "caution": "Some of these results are doubtful; see the notes after them.", "values": {"formation_energy_eV_per_atom": -0.288, "energy_above_hull_meV_per_atom": 46, "cohesive_energy_eV_per_atom": 2.71, "band_gap_eV": 0.0, "states_at_fermi_level_per_eV_per_atom": 0.67, "unenhanced_sommerfeld_coefficient_mJ_per_K2_per_mol_of_atoms": 1.58, "density_g_per_cm3": 5.22, "volume_Å3_per_atom": 42.73, "magnetic_order": "ferromagnetic", "kind_of_order_is_decided_in_this_method": false, "net_moment_μB_per_formula_unit": 0.61, "formation_energy_with_spin_orbit_eV_per_atom": -0.287, "band_gap_with_spin_orbit_eV": 0.0, "states_at_fermi_level_with_spin_orbit_per_eV_per_atom": 0.69, "dimensions_of_bonding": 3, "is_polar": false, "nearest_neighbours_Å": {"Ag–Ag": 2.83, "Ag–Au": 3.15, "Ba–Au": 3.35, "Ba–Ag": 3.37}, "neighbours": {"Ba1": "3 Ag (1 at 3.37 and 2 at 3.40 Å) and 5 Ba (2 at 4.32, 2 at 4.35 and 1 at 4.36 Å)", "Ba2": "4 Ag (2 at 3.54, 1 at 3.56 and 1 at 4.44 Å) and 7 Ba at 4.26 to 4.64 Å", "Ba3": "2 Ag at 3.37 Å, 2 Au at 3.39 Å and 3 Ba (1 at 4.00 and 2 at 4.35 Å)", "Ba4": "2 Au at 3.35 Å, 5 Ag (2 at 3.45, 1 at 3.48 and 2 at 3.56 Å) and 5 Ba (1 at 3.99, 2 at 4.41 and 2 at 4.44 Å)", "Ba5": "4 Ag (2 at 3.42, 1 at 3.58 and 1 at 3.93 Å), 1 Au at 3.58 Å and 5 Ba (2 at 4.35, 1 at 4.36 and 2 at 4.41 Å)", "Ba6": "3 Ag (2 at 3.42 and 1 at 3.67 Å), 2 Au at 3.44 Å and 5 Ba at 3.99 to 4.35 Å", "Ag1": "1 Au at 3.15 Å and 7 Ba (2 at 3.42, 2 at 3.54 and 3 at 3.56 Å)", "Ag2": "2 Ag at 2.83 Å (110° apart) and 7 Ba (6 at 3.42 to 3.58 and 1 at 4.44 Å)", "Ag3": "7 Ba at 3.37 to 3.93 Å", "Au": "1 Ag at 3.15 Å and 7 Ba at 3.35 to 3.58 Å"}, "lowest_mixture_of_other_formulas": [{"formula": "BaAg", "space_group": "Pnma", "share_of_atoms": 0.6, "formation_energy_eV_per_atom": -0.267, "structure_is_from": "the Materials Project"}, {"formula": "Ba3Au", "space_group": "P6_322", "share_of_atoms": 0.4, "formation_energy_eV_per_atom": -0.436, "structure_is_from": "our own calculations"}], "energy_above_that_mixture_meV_per_atom": 46}, "structure": {"cell": {"a": 12.793, "b": 4.644, "c": 15.561, "beta": 112.42}, "sites": [["Ba", "2e", 0.0162, 0.25, 0.3886], ["Ba", "2e", 0.0599, 0.25, 0.901], ["Ba", "2e", 0.3993, 0.25, 0.5903], ["Ba", "2e", 0.6545, 0.25, 0.9005], ["Ba", "2e", 0.6628, 0.25, 0.1974], ["Ba", "2e", 0.7371, 0.25, 0.6781], ["Ag", "2e", 0.1644, 0.25, 0.1484], ["Ag", "2e", 0.4318, 0.25, 0.9764], ["Ag", "2e", 0.8071, 0.25, 0.4705], ["Au", "2e", 0.4261, 0.25, 0.2671]], "relaxed_in": "r²SCAN", "before_relaxation": {"source": "a calculated one from the Alexandria database", "space_group": "P2_1/m", "cell": {"a": 12.845, "b": 4.676, "c": 15.475, "beta": 111.4}, "sites": [["Ba", "2e", 0.0175, 0.25, 0.3882], ["Ba", "2e", 0.0653, 0.25, 0.9028], ["Ba", "2e", 0.4012, 0.25, 0.5858], ["Ba", "2e", 0.6547, 0.25, 0.8978], ["Ba", "2e", 0.6598, 0.25, 0.1992], ["Ba", "2e", 0.739, 0.25, 0.6759], ["Ag", "2e", 0.1543, 0.25, 0.1504], ["Ag", "2e", 0.4287, 0.25, 0.9752], ["Ag", "2e", 0.8076, 0.25, 0.4698], ["Au", "2e", 0.4272, 0.25, 0.2726]]}}, "notes_on_the_results": {"notes": ["The magnetic order is undecided, since a rougher run with opposed spins, which are slight within the atomic spheres, ended near or below parallel spins and wasn't followed up. DFT often gives a metal weak moments that the real one lacks, so this one's may not be real."]}, "run_times": {"relaxation_and_ground_state": ["The learned potential PET-MAD, first guess at the structure, which DFT may not use (20 atoms): 14 s on 4 vCPUs (AMD EPYC).", "r²SCAN single point, 10 runs: from 8 s (20 atoms, 48 k-points, light settings) to 6.6 min (40 atoms, 24 k-points, spin-polarised, light settings) on 16 vCPUs, summing to 14 min.", "r²SCAN relaxation, 4 runs (20 atoms): from 21 s (120 k-points, 2 steps) to 95 s (48 k-points, spin-polarised, 7 steps) on 16 vCPUs, summing to 4.5 min.", "r²SCAN single point with band energies (20 atoms, 120 k-points, bands at 117 k-points, spin-polarised): 4.5 min on 16 vCPUs (Intel Xeon).", "r²SCAN single point with density of states (20 atoms, 30 k-points, 240-point k-mesh for the density of states, spin-polarised): 2.1 min on 16 vCPUs (Intel Xeon).", "r²SCAN+SOC single point with density of states (20 atoms, 30 k-points, 240-point k-mesh for the density of states): 3.9 min on 16 vCPUs (AMD EPYC).", "Together these used 7.6 vCPU-hours."]}}